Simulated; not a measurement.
{"formula": "AgMn3O8", "space_group": "C2/m", "property": "magnetic ground state among collinear orders", "method": {"name": "r²SCAN+U (U = 1.7 eV on Mn)", "program": "dft", "known_error": "On oxides and halides with a U in our tests, it told rightly whether a magnet has a net moment or is an antiferromagnet in 158 of 184, missed measured ordered moments by 0.3 μB on average, and gave an order to 10 of 11 that really have none. Its competing phases and elements may have used any of our builds. Put on one zero, their energies agreed within 0.13 meV per atom in nine of ten, but about one magnetic run in fifty ended in another state."}, "notes": ["The moments are spins alone, and a site's is that within a sphere whose radius is about 0.4 of its atom's shortest bond.", "A label such as Mn1 counts that element's sites, in the structure's order.", "The polarisation is averaged over about 0.1 eV."], "caution": "Some of these results are doubtful; see the notes after them.", "structure": {"cell": {"a": 8.058, "b": 5.51, "c": 6.746, "beta": 91.73}, "sites": [["Ag", "2a", 0, 0, 0], ["Mn", "2c", 0, 0, 0.5], ["Mn", "4i", 0.36, 0, 0.2759], ["O", "4i", 0.2314, 0, 0.4681], ["O", "4i", 0.2563, 0, 0.0643], ["O", "8j", 0.0254, 0.2405, 0.7065]], "relaxed_in": "r²SCAN+U (U = 1.7 eV on Mn)", "starting_structure": "a guess, made by putting other elements into another crystal's structure, and relaxing or resizing it with learned potentials"}, "values": {"magnetic_order": "ferrimagnetic", "kind_of_order_is_decided_in_this_method": false, "net_moment_μB_per_formula_unit": 6.0, "magnetisation_T": 0.47, "site_moments_μB": {"Ag": -0.33, "Mn1": 2.89, "Mn2": 1.46, "O2": -0.08, "O3": -0.11}, "spin_polarisation_at_fermi_level_percent": 100, "whole_band_gap_of_the_insulating_spin_eV": 1.95, "list_of_orders": [{"order": "parallel spins on Mn1 and Mn2 with Ag opposed", "energy_meV_per_magnetic_atom": 0}, {"order": "spins opposed in 1/3 of the Mn1–Mn2 pairs at 3.32 Å, none of the Mn2–Mn2 pairs at 3.72 Å and none at 4.41 Å", "energy_meV_per_magnetic_atom": 8.0}, {"order": "spins opposed in 1/3 of the Mn1–Mn2 pairs at 3.32 Å, none of the Mn2–Mn2 pairs at 3.72 Å and all at 4.41 Å", "energy_meV_per_magnetic_atom": 33}, {"order": "spins opposed in all of the Mn1–Mn2 pairs at 3.32 Å, none of the Mn2–Mn2 pairs at 3.72 Å and none at 4.41 Å", "energy_meV_per_magnetic_atom": 61}]}, "ground_state": {"method": "r²SCAN+U", "program": "dft", "energy_above_hull_meV_per_atom": 238}, "notes_on_the_results": {"notes": ["By their coarse meshes of k-points, the list's energies can be several meV off.", "The magnetic order is undecided, since the lowest states are too close to rank with confidence. One of them has opposed spins and no net moment, and the values are for another.", "This is the lowest state found from 19 collinear starts. The list's distances and energies, per Mn, are from rougher runs with fewer k-points, on the structure relaxed from parallel spins. With the two compared states relaxed and with the full k-points, the best other state whose large spins aren't parallel lies 1.3 meV per Mn higher. The gap depends on the order: in r²SCAN+U and on the same k-points, another state, with opposed spins and no net moment, has a gap of 0.21 eV. The list leaves out further states, from +38 up.", "The electrons with a U may settle in several states, and this is the lowest that a search found in this cell.", "It is a half-metal, with its gap in the minority spin.", "The crystal comes out as a metal with its U, which suits insulators: a U favours moments, and an order of charges or orbitals that would open a gap can be missed."]}}